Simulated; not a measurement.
{"formula": "Cu2Si2AsP3", "space_group": "C2", "property": "plasma frequency and Fermi velocity", "method": {"name": "r²SCAN", "program": "The DFT code and BoltzTraP2 26.3.1", "known_error": "In our tests on 28 metals, its plasma frequencies missed the measured ones by 13% in the median and were mostly too high, most of all in the magnets Fe and FeSn, at 1.7 and 2.6 times the measured."}, "notes": ["BoltzTraP2 interpolated the bands from 440 irreducible k-points. The sums over the Fermi surface are at 300 K, without spin–orbit coupling. The plasma frequency is Drude's, unscreened. All electrons are taken to have one mean free path λ, which isn't calculated. Correlations that make electrons heavier are left out."], "values": {"plasma_frequency_eV": 3.57, "rms_fermi_velocity_1e5_m_per_s": 4.19, "resistivity_times_mean_free_path_1e-16_ohm_m2": 17.8, "lowest_plasma_frequency_eV": 3.47, "highest_plasma_frequency_eV": 3.69, "resistivity_times_mean_free_path_along_best_axis_1e-16_ohm_m2": 16.1, "resistivity_times_mean_free_path_along_worst_axis_1e-16_ohm_m2": 19.2}, "structure": {"cell": {"a": 11.664, "b": 5.186, "c": 5.449, "beta": 117.41}, "sites": [["Cu", "4c", 0.1345, 0, 0.8729], ["Si", "4c", 0.1252, 0.4818, 0.3816], ["As", "2a", 0, 0.7518, 0], ["P", "2b", 0, 0.2301, 0.5], ["P", "4c", 0.2494, 0.2357, 0.2558]], "relaxed_in": "r²SCAN", "starting_structure": "a calculated one from the Open Quantum Materials Database"}, "ground_state": {"method": "r²SCAN", "program": "dft", "energy_above_hull_meV_per_atom": 67, "magnetic_order": "none"}, "notes_on_the_results": {"notes": ["The plasma frequency is 3.69 eV along c, 3.54 normal to the bc plane and 3.47 along b, with a root mean square of 3.57. On their own k-mesh, these sums have 0.51 states per eV and atom at the Fermi level.", "The resistivity times λ is 16.1 × 10⁻¹⁶ Ω m² at 5° from c, 18.5 along b and 19.2 at 5° from the normal to the bc plane, with a harmonic mean of 17.8."]}, "run_times": {"this_property": ["r²SCAN single point with band energies, 3 runs (8 atoms, 336 k-points): from 14 s (bands at 160 k-points) to 19 s (bands at 320 k-points) on 16 vCPUs (AMD EPYC), summing to 47 s.", "BoltzTraP2, band interpolation and Boltzmann transport, 2 runs (8 atoms, 3 bands): 6 s (160 irreducible k-points) and 6 s (440 irreducible k-points) on 4 vCPUs (AMD EPYC).", "Together these used 13 vCPU-minutes."]}}